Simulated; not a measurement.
{"formula": "La5Rh", "space_group": "C2/m", "property": "plasma frequency and Fermi velocity", "method": {"name": "r²SCAN", "program": "The DFT code and BoltzTraP2 26.3.1", "known_error": "In our tests on 28 metals, its plasma frequencies missed the measured ones by 13% in the median and were mostly too high, most of all in the magnets Fe and FeSn, at 1.7 and 2.6 times the measured."}, "notes": ["BoltzTraP2 interpolated the bands from 3326 irreducible k-points. The sums over the Fermi surface are at 300 K, without spin–orbit coupling. The plasma frequency is Drude's, unscreened. All electrons are taken to have one mean free path λ, which isn't calculated. Correlations that make electrons heavier are left out.", "These are the figures of the magnetic order that is given, and can change much with that order."], "caution": "The crystal's structure or ground state is in some doubt; see the notes after the results.", "structure": {"cell": {"a": 12.493, "b": 3.915, "c": 8.648, "beta": 107.42}, "sites": [["La", "2a", 0, 0, 0], ["La", "4i", 0.3206, 0, 0.1809], ["La", "4i", 0.3818, 0, 0.6131], ["Rh", "2c", 0, 0, 0.5]], "relaxed_in": "r²SCAN", "starting_structure": "a calculated one from the Alexandria database"}, "values": {"plasma_frequency_eV": 2.08, "rms_fermi_velocity_1e5_m_per_s": 2.54, "resistivity_times_mean_free_path_1e-16_ohm_m2": 31.5, "lowest_plasma_frequency_eV": 1.74, "highest_plasma_frequency_eV": 2.34, "resistivity_times_mean_free_path_along_best_axis_1e-16_ohm_m2": 25.4, "resistivity_times_mean_free_path_along_worst_axis_1e-16_ohm_m2": 43.7}, "ground_state": {"method": "r²SCAN", "program": "dft", "energy_above_hull_meV_per_atom": 56, "magnetic_order": "antiferromagnetic"}, "notes_on_the_results": {"notes": ["The plasma frequency is 2.34 eV along b, 2.12 at 13° from [10−1] and 1.74 at 8° from [101], with a root mean square of 2.08. On their own k-mesh, these sums have 0.86 states per eV and atom at the Fermi level.", "The resistivity times λ is 25.4 × 10⁻¹⁶ Ω m² along b, 30.5 at 7° from [10−1] and 43.7 at 14° from [101], with a harmonic mean of 31.5.", "The remaining notes are on the crystal's structure and ground state.", "Only some starts reach its moments, and DFT often gives such a metal moments that the real one lacks, so this one's may not be real."]}, "run_times": {"this_property": ["r²SCAN single point with band energies, 15 runs (12 atoms, 225 k-points, spin-polarised): from 1.9 min (bands at 62 k-points) to 7.3 min (bands at 529 k-points) on 16 vCPUs (Intel Xeon), summing to 52 min.", "BoltzTraP2, band interpolation and Boltzmann transport, 4 runs (12 atoms, 20 bands): from 4 s (62 irreducible k-points) to 9 s (1,058 irreducible k-points) on 4 vCPUs (AMD EPYC), summing to 23 s.", "BoltzTraP2, band interpolation and Boltzmann transport (12 atoms, 20 bands, 3,326 irreducible k-points): 33 s on 32 vCPUs (Intel Xeon).", "Together these used 14 vCPU-hours."]}}